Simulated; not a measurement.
{"formula": "TaFeNiRh", "space_group": "Pmmm", "property": "Bader charges", "method": {"name": "r²SCAN, with Bader's analysis of the density", "program": "our DFT code", "known_error": "In our tests on over 100 crystals, our DFT code's and VASP's mean charges of an element differed by 0.01 e in the median, and by about 0.3 e at most, in perchlorates, where our DFT code's match a calculation with all the electrons."}, "notes": ["A Bader charge is not an oxidation state: in a salt it's usually smaller, and in an alloy it also counts how the atoms share the space.", "Our own script averages the atoms' charges, and gives any maximum of the density on a bond between two like atoms of a non-metal or metalloid to those atoms.", "Electrons between the atoms, as in an electride, count as an atom's unless the density has a maximum there.", "The values leave out spin–orbit coupling.", "The remaining notes are on the crystal's structure and ground state.", "r²SCAN puts the magnetic metals Cr, Fe and Co too low in energy beside many of their compounds, so one that has been made can seem unstable, most of all where that element is among its competing phases.", "r²SCAN can give a metal moments that are too large, or that the real one lacks, and can choose the wrong order."], "structure": {"cell": {"a": 3.746, "b": 3.745, "c": 3.761}, "sites": [["Ta", "1a", 0, 0, 0], ["Fe", "1f", 0.5, 0.5, 0], ["Ni", "1g", 0, 0.5, 0.5], ["Rh", "1d", 0.5, 0, 0.5]], "relaxed_in": "r²SCAN", "starting_structure": "a calculated one from the Alexandria database"}, "values": {"mean_charges_e": {"Ta": 1.31, "Fe": 0.06, "Ni": -0.43, "Rh": -0.94}, "mean_basin_volumes_Å3": {"Ta": 12.8, "Fe": 11.5, "Ni": 12.2, "Rh": 16.3}}, "ground_state": {"method": "r²SCAN", "program": "our DFT code", "energy_above_hull_meV_per_atom": 42, "magnetic_order": "ferromagnetic"}, "run_times": {"this_property": ["Our DFT code, r²SCAN single point with Bader charges (4 atoms, 4,056 k-points, spin-polarised): 52 s on 16 vCPUs (AMD EPYC)."]}}